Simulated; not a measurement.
{"formula": "Cu8SiSe6", "space_group": "Pmn2_1", "property": "point defect", "of": {"defect": "Si vacancy"}, "method": {"name": "r²SCAN supercell at one k-point, searched from several starting structures in PBEsol, corrected for its size, and set against HSE06's band edges", "program": "VASP 6.6.1, with our DFT code for the band edges and the permittivity, and pydefect 0.10.1 for the correction"}, "notes": ["At a charge of −2 or above, the vacancy's holes can bond the anions around it in many ways. So further starting structures brought those anions together, or moved one towards the empty site. The most promising new structures, if any, were also relaxed in r²SCAN, and count where it finds them clearly lower. A still lower one isn't ruled out.", "The remaining notes are on the crystal's structure and ground state.", "r²SCAN puts Cu's and Ag's filled d levels too high, so such a compound's gap is typically 0.6 to 1.1 eV too narrow, and can close."], "caution": "Some of these results are doubtful; see the notes after them.", "values": {"host_band_gap_eV": 1.29, "stable_charges": null, "transition_levels": [{"charges": "+2/-2", "above_valence_band_eV": null, "below_conduction_band_eV": null}, {"charges": "-2/-3", "above_valence_band_eV": null, "below_conduction_band_eV": null}], "formation_energy_with_fermi_level_at_valence_band_top_eV": {"+2": null, "-2": null, "-3": null, "-4": 4.54}, "formation_energy_with_fermi_level_in_mid_gap_eV": null, "growth_for_these_energies": {"favours_the_defect": "most", "chemical_potentials_from_elements_at_0_K_eV": {"Si": -0.97}, "in_equilibrium_with": ["the phases into which the crystal would decompose, in its place", "elemental Cu", "solid Cu₃Se₂ from the Materials Project", "solid Cu₃SiSe₄ from OQMD"]}, "unpaired_electrons": {"+2": 0, "-2": null, "-3": null}}, "structure": {"cell": {"a": 7.23, "b": 7.201, "c": 10.213}, "sites": [["Cu", "2a", 0, 0.0866, 0], ["Cu", "2a", 0, 0.2516, 0.442], ["Cu", "4b", 0.2176, 0.601, 0.8134], ["Cu", "4b", 0.1886, 0.6492, 0.1274], ["Cu", "4b", 0.1868, 0.0032, 0.2069], ["Si", "2a", 0, 0.7547, 0.4762], ["Se", "2a", 0, 0.2838, 0.207], ["Se", "2a", 0, 0.5035, 0.6096], ["Se", "2a", 0, 0.7589, 0.9555], ["Se", "2a", 0, 1.0077, 0.6029], ["Se", "4b", 0.2396, 0.2519, 0.8557]], "relaxed_in": "r²SCAN", "starting_structure": "a measured one from the Crystallography Open Database"}, "ground_state": {"method": "r²SCAN", "program": "our DFT code", "energy_above_hull_meV_per_atom": 74, "magnetic_order": "none"}, "notes_on_the_results": {"notes": ["By its imaginary polar vibration the perfect crystal would distort at 0 K, and these numbers are for the undistorted form.", "Charges from +2 to −4 were calculated, in a supercell of 60 atoms whose images lie 10.2 Å apart. There, at one mean-value k-point, away from Γ, VASP relaxed 41 defect structures with PBEsol, and then, with r²SCAN, the best at each charge that the defect held. A relaxation stops, often at its first step in the second functional, once it is predicted to gain under 4 meV more in the first or 8 meV in the second, and that gain is counted. One that runs out of steps may have up to 50 meV left. The size correction (after Kumagai and Oba) uses a static permittivity taken as 16.4 to 18.5 by axis. In our DFT code's perturbation theory with r²SCAN a polar vibration is imaginary, at 25i cm⁻¹, so the crystal has no static permittivity of its own, and that vibration is taken as real and very soft.", "Aligned by the mean electrostatic potential, HSE06's valence-band top lies 0.61 eV below r²SCAN's, and its conduction-band bottom 0.09 eV above r²SCAN's, whose gap is 0.59 eV with the supercell's settings. Unless it is said below, a deep level stays put while those edges move, so its depth changes by that edge's shift.", "At a charge of −3, with one unpaired electron, one Cu atom nearby moves 1.8 Å towards the site, and then has 4 Se at 2.36 to 2.61 Å and 4 Cu at 2.48 to 2.66 Å, while 2 other Cu atoms move 1.5 Å towards the site. At a charge of −2, one Cu atom nearby moves 1.2 Å towards the site, and then has 3 Se at 2.40 to 2.46 Å and 4 Cu at 2.52 to 2.90 Å, while 2 other Cu atoms move 1.0 to 1.2 Å towards the site, and two Se have formed a bond of 2.58 Å. At a charge of +2, one Se atom nearby moves 1.6 Å towards the site, and then has 3 Se at 2.35 to 2.64 Å.", "These energies put the crystal 74 meV per atom above its competing phases of other formulas, so it is taken as level with them, which narrows the chemical potentials' range or fixes them.", "This method gives each carrier all of its band edge's move from r²SCAN to HSE06, or none of it, though a carrier may really take a part. Carriers that several atoms near the defect share are given none, which may leave the calculated state too low at a charge of +2, −1, −2 and −3. Carriers in a wide orbital are given all of it, which raises the calculated state by 1.8 eV at a charge of +1, 1.2 eV at 0 and 1.2 eV at −1, and may be too much. So the energy at a charge of +2, +1, 0, −1, −2 or −3 turns on that, and isn't settled. That leaves the list of stable charges, the formation energy in mid-gap and the levels (+2/−2) and (−2/−3) unsettled.", "At a charge of −2 the search missed a lower structure, that of the next charge, so its energy and levels aren't settled. That charge may be the lowest in mid-gap, so the energy there isn't settled. With the Fermi level at the conduction-band bottom, Cu on Si's site and a distant vacancy of Cu together seem to cost less, so there this vacancy may turn into such a pair. The closed shell at a charge of −4 didn't come out stable, but may be, since in r²SCAN the size correction and the valence-band top's move to HSE06's come to over two thirds of its level's height.", "These numbers aren't settled, and are only for information. The charges that came out stable are +2, −2 and −3.", "No growth is in equilibrium with so unstable a crystal. Its own atoms' chemical potentials are on average 0.07 eV higher than those that are used, and one element's may be many times that, which would shift the formation energies, but not the levels.", "The size correction reaches 2.3 eV, so the energy at a charge of −3 and −4 is less sure. Only the nearest neighbours are listed, so longer bonds may be left out.", "Separate calculations, on this crystal or similar ones, suggest that, at a charge of 0, −2, −3 or −4, the vacancy may have a lower structure than this search found, in which an atom of another element has left its own site for the empty one. So the values that this is estimated to change most aren't given, and others may be off by some tenths of an eV. The other values and notes are for the structures that were found, which may persist behind a barrier that wasn't calculated."], "on_the_method": {"known_error": "This sort of defect wasn't checked systematically, but donors' levels deeper than 0.1 eV were 0.4 eV from measured ones on average, and anion vacancies' 0.6 eV; formation energies were 0.5 eV off for Schottky and Frenkel pairs, nearly all in halides, and a like calculation of neutral oxygen vacancies was 0.8 eV off."}}, "run_times": {"this_property": ["Our DFT code, r²SCAN single point (30 atoms, 24 k-points): 47 s on 4 vCPUs (AMD EPYC).", "Our DFT code, HSE06 single point with band energies (30 atoms, 36 k-points, bands at 2 k-points): 11 min on 32 vCPUs (AMD EPYC).", "Our DFT code, r²SCAN single point with band energies (30 atoms, 32 k-points, bands at 4 k-points): 61 s on 4 vCPUs (AMD EPYC).", "Our DFT code, r²SCAN DFPT Γ-point phonons, permittivity and Born charges with their ground state (30 atoms, 72 k-points, further k-points of its own for the field's response): 12 min on 16 vCPUs (AMD EPYC).", "Our DFT code, r²SCAN DFPT Γ-point phonons with their ground state (30 atoms, 280 k-points): 26 min on 16 vCPUs (AMD EPYC).", "pydefect, finite-size charge corrections, 41 runs: 2 to 3 s each on 4 vCPUs, summing to 87 s.", "Its runs, timed or not, include those on the perfect crystal, and any on an element, but not those behind its hull of competing phases."]}}